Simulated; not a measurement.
{"formula": "Ag2HgSnTe3S", "space_group": "Cm", "property": "Seebeck coefficient against doping and temperature", "of": {"carriers": "holes"}, "method": {"name": "Boltzmann equation at a constant relaxation time, on HSE06's bands with spin–orbit coupling, as our own script fitted them to its levels and r²SCAN's", "program": "The DFT code and BoltzTraP2 26.3.1", "known_error": "In our tests on five undoped semimetals at 300 K, it had the wrong sign in two, and missed the measured coefficients by 8 to 79 μV/K, while it gave another, Fe₂VAl, a false gap of about 1 eV. In later tests with the DFT code on ScAs and WSi₂, whose bands overlap by over 1 eV, it had the right signs, and missed their small coefficients by up to 7 μV/K. In our tests on 16 doped crystals with gaps under 1 eV in r²SCAN, it missed 66 measured coefficients by 20 μV/K in the median, and nine in ten by under 70."}, "notes": ["BoltzTraP2 interpolated the bands from 379 k-points that symmetry leaves distinct, and misses further points near the edges by about 2 meV.", "The undoped values hang on the gap, and the coefficient above all on the assumption that electrons and holes have the same relaxation time. At 300 K they hold only for a perfect crystal, since a real one's defects can outnumber so few carriers.", "Each mass is that of one parabolic band with as many holes and the same conductivity or Seebeck coefficient. Those are of the holes alone, and count the undoped crystal's own among them.", "The values without an axis are for grains of all orientations side by side. In so low a symmetry the axes are the conductivity's principal ones, which are found anew at each doping and temperature.", "While one sign of carrier conducts, the coefficient depends on how the relaxation time changes with energy, and not on its length. The second set of values has scattering in proportion to the density of states, which in doped crystals missed measurements by more, nearly always falling short, and sometimes had the wrong sign.", "Doping only moves the Fermi level in the static crystal's bands, which is crude at 10²¹ per cm³. Phonon drag and polarons are left out, and whether the crystal can be so doped or so heated isn't calculated.", "The remaining notes are on the crystal's structure and ground state.", "The ground state's two gaps alone don't show whether spin–orbit coupling has inverted the bands.", "r²SCAN+rVV10 puts Cu's and Ag's filled d levels too high, so such a compound's gap is typically 0.6 to 1.1 eV too narrow, and can close."], "caution": "Some of these results are doubtful; see the notes after them.", "structure": {"cell": {"a": 8.739, "b": 8.94, "c": 7.628, "beta": 124.69}, "sites": [["Ag", "4b", 0, 0.219, 0], ["Hg", "2a", 0.5279, 0, 0.4713], ["Sn", "2a", 0.0243, 0, 0.4622], ["Te", "2a", 0.6351, 0, 0.1879], ["Te", "4b", 0.1214, 0.2446, 0.7298], ["S", "2a", 0.1451, 0, 0.2423]], "relaxed_in": "r²SCAN+rVV10", "starting_structure": "a calculated one from the Open Quantum Materials Database"}, "values": {"net_doping_per_cm3": [1e+18, 1e+19, 1e+20, 1e+21], "seebeck_coefficient_microvolt_per_K": {"300 K": [384, 205, 97, 57], "600 K": [449, 344, 190, 97], "900 K": [-80, 366, 262, 126]}, "seebeck_coefficient_with_scattering_by_density_of_states_microvolt_per_K": {"300 K": [293, 118, 25, 11], "600 K": [-21, 214, 73, 29], "900 K": [-266, -66, 119, 48]}, "seebeck_coefficient_by_axis_microvolt_per_K": {"best conducting": {"300 K": [376, 196, 90, 62], "600 K": [476, 332, 182, 101], "900 K": [49, 389, 258, 127]}, "second": {"300 K": [377, 201, 108, 46], "600 K": [436, 366, 197, 84], "900 K": [-141, 348, 260, 136]}, "third": {"300 K": [417, 236, 100, 59], "600 K": [397, 348, 202, 104], "900 K": [-177, 336, 277, 115]}}, "conductivity_over_relaxation_time_1e18_per_ohm_m_s": {"300 K": [0.069, 0.63, 4.6, 34], "600 K": [0.055, 0.49, 4.3, 33], "900 K": [0.25, 0.45, 3.8, 32]}, "conductivity_over_relaxation_time_by_axis_1e18_per_ohm_m_s": {"best conducting": {"300 K": [0.13, 1.1, 7.5, 53], "600 K": [0.089, 0.81, 6.8, 52], "900 K": [0.28, 0.69, 6.0, 49]}, "second": {"300 K": [0.043, 0.39, 3.6, 26], "600 K": [0.04, 0.35, 3.4, 24], "900 K": [0.23, 0.35, 3.0, 23]}, "third": {"300 K": [0.038, 0.38, 2.6, 25], "600 K": [0.036, 0.3, 2.6, 24], "900 K": [0.23, 0.31, 2.5, 23]}}, "undoped_seebeck_coefficient_microvolt_per_K": {"300 K": -402, "600 K": -242, "900 K": -182}, "undoped_seebeck_coefficient_with_scattering_by_density_of_states_microvolt_per_K": {"300 K": -726, "600 K": -380, "900 K": -253}, "undoped_seebeck_coefficient_by_axis_microvolt_per_K": {"best conducting": {"300 K": -135, "600 K": -123, "900 K": -80}, "second": {"300 K": -569, "600 K": -332, "900 K": -249}, "third": {"300 K": -553, "600 K": -281, "900 K": -225}}, "undoped_conductivity_over_relaxation_time_1e18_per_ohm_m_s": {"300 K": 0.00017, "600 K": 0.035, "900 K": 0.29}, "undoped_conductivity_over_relaxation_time_by_axis_1e18_per_ohm_m_s": {"best conducting": {"300 K": 0.00019, "600 K": 0.037, "900 K": 0.3}, "second": {"300 K": 0.00016, "600 K": 0.034, "900 K": 0.28}, "third": {"300 K": 0.00016, "600 K": 0.034, "900 K": 0.28}}, "undoped_carriers_of_each_sign_per_cm3": {"300 K": 590000000000000.0, "600 K": 1.4e+17, "900 K": 1.4e+18}, "fermi_level_below_the_valence_band_top_eV": {"300 K": [-0.05, 0.02, 0.13, 0.34], "600 K": [-0.17, -0.05, 0.09, 0.32], "900 K": [-0.28, -0.16, 0.04, 0.3]}, "conductivity_mass_in_electron_masses": {"300 K": [0.41, 0.44, 0.61, 0.82], "600 K": [0.56, 0.58, 0.66, 0.85], "900 K": [0.68, 0.69, 0.73, 0.89]}, "seebeck_mass_in_electron_masses": {"300 K": [0.43, 0.47, 0.74, 1.9], "600 K": [0.7, 0.73, 0.95, 1.7], "900 K": [1.0, 1.0, 1.2, 1.6]}, "highest_power_factor_over_relaxation_time_1e10_W_per_m_K2_s": {"300 K": 11, "600 K": 32, "900 K": 50}, "doping_at_that_power_factor_per_cm3": {"300 K": 1e+21, "600 K": 1e+21, "900 K": 9e+20}, "seebeck_coefficient_at_that_power_factor_microvolt_per_K": {"300 K": 57, "600 K": 97, "900 K": 131}, "with_a_coefficient_of_at_least_100_microvolt_per_K": {"highest_power_factor_over_relaxation_time_1e10_W_per_m_K2_s": {"300 K": 4.1, "600 K": 32}, "doping_at_that_power_factor_per_cm3": {"300 K": 9e+19, "600 K": 9e+20}, "seebeck_coefficient_at_that_power_factor_microvolt_per_K": {"300 K": 101, "600 K": 101}}, "gap_of_these_bands_eV": 0.43}, "ground_state": {"method": "r²SCAN+rVV10", "program": "dft", "energy_above_hull_meV_per_atom": 46, "magnetic_order": "none"}, "notes_on_the_results": {"notes": ["The bands are r²SCAN's, corrected by a fit to HSE06's own levels at 38 k-points. Near the edges the fit misses a point that is left out of it by about 6 meV, on average.", "The bands have a gap of 0.43 eV, against a gap of 0.14 eV in r²SCAN with spin–orbit coupling. HSE06 was made self-consistent on a thin k-mesh, which can widen a narrow gap by about 0.05 eV.", "Within 0.3 eV of their top, the valence bands have maxima at a point near k = (0, 0.06, 0) (2 valleys, in one spin–orbit branch) and at the zone-boundary point k = (1, 0, −0.5) (one valley, 0.21 eV lower). Here k is in the reciprocal axes of the conventional cell. Valleys with a barrier of under 15 meV between them count as one. Where the coupling parts the spins, a valley that is named for a point may lie beside it.", "The undoped crystal's own electrons and holes change the coefficient by 10 μV/K or more up to 10¹⁸ per cm³ at 600 K and up to 10¹⁹ at 900 K, and the second set's often at heavier doping and lower temperature too. Those values, of which some even have their sign reversed, hang on the gap, and on giving electrons and holes the same relaxation time.", "The highest power factor is sought among the dopings of 10¹⁷ to 10²¹ per cm³ that give the coefficient the carriers' own sign, and leave the Fermi level within 0.5 eV of the gap. At 300 and 600 K it is still rising at one of those limits. At 300 and 600 K its coefficient is under 100 μV/K in size, so the carriers' own conduction of heat would leave a poor thermoelectric."]}, "run_times": {"this_property": ["r²SCAN single point, 2 runs (8 atoms): 10 s (36 k-points) and 34 s (144 k-points) on 4 vCPUs (Intel Xeon).", "r²SCAN single point with band energies (8 atoms, 100 k-points, bands at 147 k-points): 38 s on 16 vCPUs (Intel Xeon).", "r²SCAN single point with band energies, 3 runs (8 atoms, 100 k-points): from 17 s (bands at 15 k-points) to 20 s (bands at 20 k-points) on 4 vCPUs, summing to 56 s.", "r²SCAN+SOC single point with band energies, 8 runs (8 atoms, 75 k-points): from 16 s (bands at 8 k-points) to 1.9 min (bands at 80 k-points) on 16 vCPUs, summing to 8.7 min.", "Gaussian-process model of a hybrid's correction to the bands, 3 runs: 2 s each on 4 vCPUs, summing to 6 s.", "HSE06+SOC single point with band energies, 2 runs (8 atoms, 16 k-points, light settings): 2.6 min (bands at 12 k-points) and 3.5 min (bands at 18 k-points) on 16 vCPUs (AMD EPYC).", "BoltzTraP2, band interpolation and Boltzmann transport (8 atoms, 10 bands, 379 irreducible k-points): 14 s on 4 vCPUs (AMD EPYC).", "BoltzTraP2, band interpolation and search for valleys (8 atoms, 10 bands, 379 irreducible k-points): 13 s on 4 vCPUs (AMD EPYC).", "Together these used 4.3 vCPU-hours."]}}